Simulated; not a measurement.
{"formula": "K3AuPb4", "space_group": "Pmmn", "property": "orbital make-up of the electronic states", "method": {"name": "r²SCAN, with Löwdin's projections of the states", "program": "our DFT code", "known_error": "In our tests on 61 crystals, our DFT code and VASP agreed within 0.05 eV on a centre and 1 point on a share nine times in ten, but another choice of orbitals often changes a share by 10 to 60% of itself, and typically moves a centre by 0.1 eV, or by 0.3 for an early metal's d and 0.7 for a metal's p."}, "notes": ["Our DFT code projects the states on free atoms' orbitals, made orthogonal by Löwdin's method, and our own script averages over energy, so counts and shares are approximate.", "A shell's centre is the mean energy of the middle 80% of its filled states, over all its element's atoms, and its marks are the means around their 10% and 90% points. Its count includes its share of the bonds, so a formally empty shell has one too.", "Energies are from the valence-band top, and states are counted down to −12 eV, or −17 for K 3p, Pb 6s and Pb 6p. A shell may have gaps between its marks, so its centre is a mean and needn't be a level. Weight in a distant band can pull a mark far out, and the centre too.", "The shares of the highest filled and the lowest empty state are means over any states that are degenerate with them. Those within 0.3 eV can differ, since a flatter band nearby can outweigh that state.", "The rest of the states lies in shells that aren't named, such as most elements' outer s, or in no orbital, as between the atoms. Most metals' empty p shells aren't projected on, so their neighbours' counts and shares take in part of that weight.", "These states are calculated without spin–orbit coupling, which would split Au 5d and Pb 6p.", "The remaining notes are on the crystal's structure and ground state.", "Without spin–orbit coupling, the gap in r²SCAN of a compound of Pb, Bi or Po can be far wider than the real one, as it is in PbTe and Bi₂Te₃."], "structure": {"origin_choice": 2, "cell": {"a": 6.978, "b": 12.757, "c": 6.842}, "sites": [["K", "2a", 0.25, 0.25, 0.057], ["K", "4e", 0.25, -0.001, 0.6725], ["Au", "2b", 0.25, 0.75, 0.8158], ["Pb", "4e", 0.25, 0.622, 0.1659], ["Pb", "4f", 0.5136, 0.25, 0.5364]], "relaxed_in": "r²SCAN", "starting_structure": "a calculated one, made by putting other elements into a structure from the Materials Project or the Crystallography Open Database and relaxing it with the learned potential PET-OMat"}, "values": {"filled_shells": {"K 3p": {"electrons_per_atom": 6.0, "centre_eV": -15.2, "lower_mark_eV": -15.4, "upper_mark_eV": -15.1}, "Au 5d": {"electrons_per_atom": 9.7, "centre_eV": -4.06, "lower_mark_eV": -4.3, "upper_mark_eV": -3.7}, "Pb 6s": {"electrons_per_atom": 1.7, "centre_eV": -8.02, "lower_mark_eV": -10.4, "upper_mark_eV": -4.3}, "Pb 6p": {"electrons_per_atom": 2.8, "centre_eV": -1.6, "lower_mark_eV": -6.1, "upper_mark_eV": -0.5}}, "shares_within_0.3_eV_of_the_valence_band_top_percent": {"Pb 6p": 85, "Pb 6s": 7, "Au 5d": 2, "the rest": 6}, "shares_within_0.3_eV_of_the_conduction_band_bottom_percent": {"Pb 6p": 68, "Pb 6s": 4, "Au 5d": 1, "the rest": 27}, "shares_of_the_highest_filled_state_percent": {"Pb 6p": 90, "Au 5d": 2, "Pb 6s": 1, "the rest": 7}, "shares_of_the_lowest_empty_state_percent": {"Pb 6p": 65, "Pb 6s": 4, "Au 5d": 2, "the rest": 29}}, "ground_state": {"method": "r²SCAN", "program": "our DFT code", "energy_above_hull_meV_per_atom": 0, "magnetic_order": "none"}, "notes_on_the_results": {"notes": ["The highest energy at which K 3p holds most of the states is −15.03 eV, and the next band begins 4.40 eV above that."]}, "run_times": {"this_property": ["Our DFT code, r²SCAN single point with density of states (16 atoms, 75 k-points, 320-point k-mesh for the density of states): 47 s on 16 vCPUs (Intel Xeon)."]}}